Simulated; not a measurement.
{"formula": "CeIrSi", "space_group": "P2_13", "property": "altermagnetism and spin splitting", "method": {"name": "r²SCAN", "program": "dft", "known_error": "Its classing of a given order agreed with a second analysis for all 137 antiferromagnets in our tests, so it is as sure as the calculated order and structure."}, "notes": ["The values leave out spin–orbit coupling.", "The remaining notes are on the crystal's structure and ground state.", "r²SCAN leaves the 4f electron of trivalent Ce at the Fermi level, which can make an insulator a metal. A partly filled 4f shell has several states in r²SCAN, and a calculation can end in one that is up to 0.1 eV per atom above the lowest.", "r²SCAN can give a metal moments that are too large, or that the real one lacks, and can choose the wrong order."], "caution": "Some of these results are doubtful; see the notes after them.", "structure": {"cell": {"a": 6.344}, "sites": [["Ce", "4a", 0.1179, 0.1179, 0.1179], ["Ir", "4a", 0.8182, 0.8182, 0.8182], ["Si", "4a", 0.4103, 0.4103, 0.4103]], "relaxed_in": "r²SCAN", "starting_structure": "a measured one from the Crystallography Open Database"}, "values": {"is_altermagnet": false, "largest_spin_moment_within_a_sphere_μB": 0.92, "best_other_order_less_best_altermagnet_meV_per_magnetic_atom": -1.7}, "ground_state": {"method": "r²SCAN", "program": "dft", "energy_above_hull_meV_per_atom": 0, "magnetic_order": "antiferromagnetic", "kind_of_order_is_decided_in_this_method": false}, "notes_on_the_results": {"notes": ["In the calculated order, spins are opposed in 2/3 of the Ce–Ce pairs at 3.89 Å. The real crystal's pattern can be another.", "It isn't an altermagnet, since a translation takes one spin's atoms to the other's, which makes the two spins' bands the same at every k-point. Of the orders that were searched, the best altermagnet lies within 4 meV per Ce of it, which is too close to rank. That compares the best order of each sort on the structure and k-points of the search's rougher runs, and so leaves out what each gains by relaxing. The two oppose about the same shares of the near pairs of spins, so a list of orders by those shares may show them as one.", "The remaining notes are on the crystal's structure and ground state.", "The magnetic order is undecided, since the lowest states are too close to rank with confidence."]}}